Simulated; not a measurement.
{"formula": "RbInSiTe4", "space_group": "P2_1/m", "property": "relaxed structure and formation energy", "method": {"name": "r²SCAN+rVV10", "program": "dft"}, "notes": ["The values with spin–orbit coupling rest on a further run, with no atom moved. All the others leave it out.", "The hull is built from a list of measured and predicted phases of these elements, in the same method. Most of those were relaxed by a learned potential and then loosely by DFT, which in a few left the potential's cell as it was.", "A label such as Te1 counts that element's sites, in the structure's order.", "The formation energy is relative to bcc Rb, fcc In, diamond Si and trigonal Te.", "Our list of phases has no other structure of this formula, so none was compared.", "Without spin–orbit coupling, a narrow gap in r²SCAN+rVV10 of a compound of Sb, Te, Hg or Tl can be too wide as well as too narrow."], "caution": "Some of these results are doubtful; see the notes after them.", "values": {"formation_energy_eV_per_atom": -0.479, "energy_above_hull_meV_per_atom": 73, "cohesive_energy_eV_per_atom": 3.09, "band_gap_eV": 0.59, "gap_is_direct": true, "least_direct_gap_eV": 0.59, "density_g_per_cm3": 4.75, "volume_Å3_per_atom": 36.89, "magnetic_order": "none", "formation_energy_with_spin_orbit_eV_per_atom": -0.475, "band_gap_with_spin_orbit_eV": 0.54, "least_direct_gap_with_spin_orbit_eV": 0.57, "dimensions_of_bonding": 3, "is_polar": false, "nearest_neighbours_Å": {"Si–Te": 2.52, "In–Te": 2.78, "Rb–Te": 3.73}, "neighbours": {"Rb": "9 Te at 3.73 to 4.09 Å and 1 Si at 4.08 Å", "In": "4 Te (1 at 2.78, 2 at 2.82 and 1 at 2.84 Å) [InTe₄, with angles of 90, 93, 107 and 129°]", "Si": "4 Te (3 at 2.52 and 1 at 2.56 Å) [SiTe₄ tetrahedron, angles 104 to 115°]", "Te1": "1 Si at 2.56 Å, 1 In at 2.78 Å (Si–Te–In 81°) and 1 Rb at 3.82 Å", "Te2": "1 Si at 2.52 Å, 1 In at 2.84 Å (Si–Te–In 80°) and 4 Rb (1 at 3.73, 1 at 3.94 and 2 at 4.09 Å)", "Te3": "1 Si at 2.52 Å, 1 In at 2.82 Å (Si–Te–In 80°) and 2 Rb at 3.79 and 3.90 Å"}, "shortest_distances_of_other_pairs_Å": {"In–Si": 3.46}, "lowest_mixture_of_other_formulas": [{"formula": "InSiTe3", "space_group": "P-31m", "share_of_atoms": 0.357, "formation_energy_eV_per_atom": -0.298, "structure_is_from": "the Materials Project"}, {"formula": "RbSiTe3", "space_group": "Cc", "share_of_atoms": 0.357, "formation_energy_eV_per_atom": -0.534, "structure_is_by_analogy": true}, {"formula": "RbInTe2", "space_group": "I4/mcm", "share_of_atoms": 0.286, "formation_energy_eV_per_atom": -0.895, "structure_is_from": "the Materials Project"}], "energy_above_that_mixture_meV_per_atom": 73}, "structure": {"cell": {"a": 6.898, "b": 8.004, "c": 9.644, "beta": 104.06}, "sites": [["Rb", "2e", 0.2299, 0.25, 0.0666], ["In", "2e", 0.3086, 0.25, 0.653], ["Si", "2e", 0.8191, 0.25, 0.6819], ["Te", "2e", 0.5384, 0.25, 0.4533], ["Te", "2e", 0.6516, 0.25, 0.8867], ["Te", "4f", 0.0497, 0.0015, 0.7109]], "relaxed_in": "r²SCAN+rVV10", "before_relaxation": {"source": "a calculated one from the Alexandria database", "space_group": "P2_1/m", "cell": {"a": 7.045, "b": 8.348, "c": 10.006, "beta": 100.39}, "sites": [["Rb", "2e", 0.212, 0.25, 0.0647], ["In", "2e", 0.3354, 0.25, 0.6723], ["Si", "2e", 0.8389, 0.25, 0.6912], ["Te", "2e", 0.5758, 0.25, 0.4782], ["Te", "2e", 0.6608, 0.25, 0.8915], ["Te", "4f", 0.0645, 0.0096, 0.7108]]}}, "notes_on_the_results": {"notes": ["DFT reaches this structure both by itself and after a learned potential has taken the relaxation's first steps. No distortion of lower symmetry was looked for, except any that an order of spins or orbitals brings, so the crystal may be unstable against one.", "With a gap as narrow as this crystal's, r²SCAN+rVV10 can put the wrong valley lowest, as it does in Ge.", "Through its 4 Te, In shares edges with 2 Si. Through its 4 Te, Si shares edges with 2 In. That count leaves out Rb.", "No moments survive from a start with parallel spins.", "The band gap is direct, at the zone-boundary point k = (0, 0, 0.5). The valence bands are as high at Γ, to within 0.01 eV. Here k is in the reciprocal axes of the conventional cell."], "on_the_method": {"known_error": "On compounds with a large volume per atom in our tests, it missed measured formation enthalpies by 0.06 eV per atom and volumes by 1.7% on average. Its competing phases and elements may have used any of our builds. Put on one zero, their energies agreed within 0.13 meV per atom in nine of ten, but about one magnetic run in fifty ended in another state."}}, "run_times": {"relaxation_and_ground_state": ["The learned potential PET-MAD, first guess at the structure, which DFT may not use (14 atoms): 8 s on 4 vCPUs (AMD EPYC).", "r²SCAN+rVV10 single point, 2 runs (14 atoms, 24 k-points, spin-polarised): 13 to 14 s each on 16 vCPUs (Intel Xeon).", "r²SCAN+rVV10 single point (14 atoms, 24 k-points): 20 s on 4 vCPUs (Intel Xeon).", "r²SCAN+rVV10 relaxation, 4 runs (14 atoms): from 7 s (24 k-points, 2 steps) to 27 s (36 k-points, 9 steps) on 16 vCPUs (Intel Xeon), summing to 61 s.", "r²SCAN+rVV10 single point with band energies, 2 runs (14 atoms, 54 k-points): 16 s (bands at 22 k-points) and 28 s (bands at 98 k-points) on 16 vCPUs (Intel Xeon).", "r²SCAN+rVV10+SOC single point with band energies (14 atoms, 24 k-points, bands at 13 k-points): 26 s on 16 vCPUs (Intel Xeon).", "Together these used 44 vCPU-minutes."]}}